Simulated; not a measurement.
{"formula": "ZnNi(CN)4", "space_group": "P4_2/mcm", "property": "relaxed structure and formation energy", "method": {"name": "r²SCAN", "program": "dft", "known_error": "On compounds other than oxides and halides in our tests, it missed measured formation enthalpies by 0.06 eV per atom and volumes by 1.6% on average. Its competing phases and elements may have used one too. Put on one zero, their energies agreed within 0.13 meV per atom in nine of ten, but about one magnetic run in fifty ended in another state."}, "notes": ["The hull is built from a list of measured and predicted phases of these elements, in the same method. Most of those were relaxed by a learned potential and then loosely by DFT, which in a few left the potential's cell as it was.", "In our tests the cohesive energies of 22 transition metals missed by 0.4 eV per atom on average, and a compound carries its elements' errors in proportion.", "Our list of phases has no other structure of this formula, so none was compared.", "The gap in r²SCAN is typically 20 to 30% too narrow, by our tests."], "structure": {"cell": {"a": 5.231, "c": 12.982}, "sites": [["Zn", "2b", 0, 0, 0.25], ["Ni", "2c", 0.5, 0.5, 0], ["C", "8o", 0.3242, 0.3242, 0.0989], ["N", "8o", 0.2108, 0.2108, 0.1603]], "relaxed_in": "r²SCAN", "before_relaxation": {"source": "a calculated one from the Open Quantum Materials Database", "space_group": "P4_2/mcm", "cell": {"a": 4.97, "c": 13.571}, "sites": [["Zn", "2b", 0, 0, 0.25], ["Ni", "2c", 0.5, 0.5, 0], ["C", "8o", 0.3231, 0.3231, 0.0969], ["N", "8o", 0.2163, 0.2163, 0.1626]]}}, "values": {"formation_energy_eV_per_atom": 0.167, "energy_above_hull_meV_per_atom": 239, "cohesive_energy_eV_per_atom": 5.41, "band_gap_eV": 3.43, "gap_is_direct": false, "least_direct_gap_eV": 3.53, "density_g_per_cm3": 2.13, "volume_Å3_per_atom": 17.76, "magnetic_order": "none", "dimensions_of_bonding": 3, "is_polar": false, "nearest_neighbours_Å": {"C–N": 1.16, "Ni–C": 1.83, "Zn–N": 1.95}, "neighbours": {"Zn": "4 N at 1.95 Å [ZnN₄ tetrahedron]", "Ni": "4 C at 1.83 Å [NiC₄ square]", "C": "1 N at 1.16 Å and 1 Ni at 1.83 Å (N–C–Ni 179°)", "N": "1 C at 1.16 Å and 1 Zn at 1.95 Å (C–N–Zn 173°)"}, "lowest_mixture_of_other_formulas": [{"formula": "C", "share_of_atoms": 0.333}, {"formula": "ZnCN2", "space_group": "I-42d", "share_of_atoms": 0.267, "formation_energy_eV_per_atom": -0.149, "structure_is_from": "the Materials Project"}, {"formula": "N2", "space_group": "Pa-3", "share_of_atoms": 0.233, "formation_energy_eV_per_atom": -0.016, "structure_is_from": "the Materials Project"}, {"formula": "Ni3ZnN", "space_group": "Pm-3m", "share_of_atoms": 0.167, "formation_energy_eV_per_atom": -0.171, "structure_is_from": "the Materials Project"}], "energy_above_that_mixture_meV_per_atom": 239}, "notes_on_the_results": {"notes": ["DFT reaches this structure both by itself and after a learned potential has taken the relaxation's first steps. No distortion of lower symmetry was looked for, except any that an order of spins or orbitals brings, so the crystal may be unstable against one.", "The formation energy is relative to hcp Zn, ferromagnetic fcc Ni, graphite and N₂ molecules.", "No moments survive from a start with parallel spins.", "The band gap is indirect, from M to Z. The least direct gap lies at Z."]}, "run_times": {"relaxation_and_ground_state": ["r²SCAN single point, 3 runs (20 atoms): from 12 s to 15 s (both of those: 32 k-points, spin-polarised) on 4 vCPUs (AMD EPYC), summing to 39 s.", "r²SCAN relaxation, 2 runs (20 atoms): 12 s (16 k-points, 6 steps) and 14 s (32 k-points, 5 steps) on 4 vCPUs (AMD EPYC).", "r²SCAN single point with band energies, 2 runs (20 atoms, 32 k-points): 9 s (bands at 6 k-points) and 13 s (bands at 27 k-points) on 4 vCPUs.", "Together these used 5.8 vCPU-minutes."]}}